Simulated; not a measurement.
{"formula": "PbCrO4", "space_group": "P2_1/c", "property": "elastic stiffness", "method": {"name": "r²SCAN, from the stresses under strains of about 1% with the atoms relaxed, at 0 K", "program": "dft", "known_error": "In our tests of r²SCAN on semiconductors and insulators without moments, the bulk modulus was typically 6% from the measured one (167 crystals), and the shear modulus 4%, mostly too high (57)."}, "notes": ["The constants are the independent ones, in Voigt's notation, with x along a and y in the plane of a and b.", "The first three moduli are a polycrystal's, as Hill's means of Reuss's and Voigt's bounds, and they give the sound speeds and the Debye temperature. The hydrostatic bulk modulus is a single crystal's, in the limit of zero pressure. The minimum conductivity is Cahill's estimate of what vibrations alone would carry in the same solid fully disordered, at high temperature, and isn't the crystal's.", "An elastically stable crystal can still have unstable vibrations.", "The values leave out spin–orbit coupling.", "The remaining notes are on the crystal's structure and ground state.", "The gap in r²SCAN is typically 20 to 30% too narrow, by our tests."], "values": {"bulk_modulus_GPa": 48.0, "shear_modulus_GPa": 21.6, "young_modulus_GPa": 56.4, "poisson_ratio": 0.3, "elastically_stable": true, "elastic_constants_GPa": {"C11": 110, "C12": 20.4, "C13": 30.8, "C22": 86.7, "C23": 34.4, "C33": 69.5, "C44": 26.9, "C55": 14.3, "C66": 17.5, "C15": 2.3, "C25": -6.9, "C35": -2.4, "C46": -7.6}, "density_g_per_cm3": 6.09, "hydrostatic_bulk_modulus_GPa": 47.4, "bulk_modulus_bounds_GPa": [47.4, 48.5], "shear_modulus_bounds_GPa": [19.5, 23.7], "universal_anisotropy_index": 1.1, "bulk_over_shear_modulus": 2.22, "young_moduli_along_x_y_z_GPa": [94.4, 66.9, 50.9], "linear_compressibilities_along_x_y_z_per_TPa": [5.28, 7.19, 8.63], "longitudinal_sound_speed_km_per_s": 3.55, "transverse_sound_speed_km_per_s": 1.88, "mean_sound_speed_km_per_s": 2.11, "debye_temperature_K": 256, "minimum_lattice_thermal_conductivity_W_per_m_K": 0.68}, "measured": ["Measured: bulk modulus 57 GPa (powder, 295 K, X-ray diffraction in a diamond cell).", "Measured: density 6.123 g/cm³.", "Measured: density 6.1 g/cm³ (crocoite).", "Measured: density 6.12 g/cm³ (crocoite, artificial)."], "structure": {"cell": {"a": 6.804, "b": 7.437, "c": 8.741, "beta": 127.17}, "sites": [["Pb", "4e", 0.1803, 0.1406, 0.2825], ["Cr", "4e", 0.3206, 0.6649, 0.2013], ["O", "4e", 0.1436, 0.6556, 0.6268], ["O", "4e", 0.1937, 0.509, 0.2486], ["O", "4e", 0.3472, 0.5995, 0.0333], ["O", "4e", 0.3983, 0.2114, 0.1125]], "relaxed_in": "r²SCAN", "starting_structure": "a measured one from the Crystallography Open Database"}, "ground_state": {"method": "r²SCAN", "program": "dft", "energy_above_hull_meV_per_atom": 0, "magnetic_order": "none"}, "run_times": {"this_property": ["r²SCAN relaxation in a fixed cell for the elastic constants, 9 runs (24 atoms, 60 k-points): from 47 s (6 steps) to 3.5 min (7 steps) on 4 vCPUs, summing to 17 min."]}}